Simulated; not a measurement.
{"film": "Ir", "face": "Ir(111)", "precursor": "Ir(EtCp)(CO)2", "co_reactants": ["O3"], "abbreviations": {"EtCpH": "1-ethylcyclopentadiene, C7H10", "EtCp": "ethylcyclopentadienyl, C7H9"}, "about": "A calculated cycle of thermal atomic layer deposition (ALD), in growth on one face of the film itself, so it says nothing of nucleation on another material. Its values are calculated, and use a measurement only where they say so. The precursor and the process may never have been tried, and volatility wasn't calculated. * marks an adsorbed species, (g) a gas and (s) a solid. Formulas show which atoms are joined, and no multiple bonds.", "caveat": "In rev-vdW-DF2's tests of this slab with Cl, CO and an adatom, a finer k-mesh than the energies' moved an energy of adsorption by up to 0.02 eV (1.0%), a wider cell (where the site was the same) by 0.05 eV (2.3%), and more held layers by 0.06 eV (2.9%), where the percentages are of those energies' mean size.", "series": ["Thermal ALD on Ir(111) with O3, in which the metal's precursor changes", "Thermal ALD on Ir(111) from Ir(EtCp)(CO)2, in which the co-reactant changes", "Thermal ALD from Ir(EtCp)(CO)2 and O3, in which the film or its face changes"], "conditions": "Ir(EtCp)(CO)2 at 10 Pa for 2 s, then O3 at 100 Pa for 10 s, each followed by 5 s in vacuum.", "method": {"slab": "The slab was cut from the crystal at rev-vdW-DF2's lattice (a = 3.859 Å), and is 11.1 Å thick, with its lowest 67% of atoms held.", "dft": "Plane-wave PAW DFT in our DFT code. Each adsorbed fragment and each step was calculated alone on a slab about 11 to 14 Å wide. Learned potentials proposed poses and paths, and rev-vdW-DF2 gave the structures and the adsorbates' harmonic vibrations. r²SCAN+rVV10, optB88-vdW and RPBE are single points on those. optB88-vdW is close kin to rev-vdW-DF2, so their agreement shows little. RPBE has no dispersion, and can leave a molecule unbound on those structures, which acts as a false barrier to its landing, so its kinetics means little for bulky precursors.", "network": "The steps were listed by rule: the loss of each ligand, the scissions of small fragments, chosen transfers of H and of ligands, and the ways to volatile products. A step outside that list may be faster. A metal complex or silane that any of our cycles doses is taken only in the pose in which it lands, even where a step makes it on the face. Some have a form that is lower by 0.2 to about 2 eV, so such a step can be far too slow. A larger ligand breaks down only by the one or two routes that a rough search with the learned potential PET-MAD found easiest, and takes H in one order. That choice matters: for one Ru precursor, adding other cycles' carbon fragments cut the growth 7 to 600 times, and the precursor's own deposition thousands of times.", "rates": "Harmonic transition-state theory, on the adsorbates' own modes less a saddle's lowest, with those under 50 cm⁻¹ raised to that, and ideal gases with their full entropy. There's no tunnelling, and equivalent paths count once. Diffusion and a molecule's landing in its adsorbed state are assumed to have no barrier. An atom joins or leaves a solid, with no barrier, as a bare adatom. On a flat face a lone one usually lies well above the solid, so the last ligand may leave more easily at a real step or island. A metal atom can also do so with one of the face's O, as at a kink, and in a further run with one halogen. Either can give etching, which may or may not be real. Where DFT's layers of a compound film's own elements, or of Al or Zn, gather into islands, atoms also pass straight between those and the solids, which can speed etching as well as growth, though a step's values are a lone adatom's. Other atoms first have to leave theirs.", "simulation": "Our own mean-field rate equations, with 15 sites a nm² and nothing fitted to measurements, ran from the clean face for up to 100 cycles. Residues can go on building up for thousands, so even a growth that isn't marked as still changing may later fall, or stop. By-products never return, one with a metal, Si or B but no C or H leaves no faster than its vapour pressure in that functional allows (where it isn't also a reactant, and the calculated solids and 100 Pa of O2 can make it up; RPBE's is often many powers of ten above the others', and can give false etching), and the face keeps its structure. In a cycle, residues stay on top and block the face, and a solid that their chemical potentials favour is only noted. The precursor was also run by itself, on the steps that all its cycles on this face share, and once more with its metal's carbides, nitrides, oxides and phosphides free to grow and one atomic layer of the film within reach. Any carbon of its own can also become graphite, with no barrier, in a third such run, and in no other. In those three its own O, and its N except on a nitride, are crowded as its other fragments are. No other solid has a surface of its own, so the model can miss the growth of an oxide that ends a real window. The cycles ended sooner only where they repeated exactly, or were very slow to integrate. Any others are marked as still changing if their deposit varied by over 5% plus 0.005 atoms a nm² in the last 30, unless they swing. A swing's mean can depend on the time steps. Bare foreign adatoms that are under 1e-20 a site name no solid, unless the face also holds islands of them, or bare carbon chains.", "crowding": "A fragment's binding weakens as in DFT's layers of it, or of one with the same two or more atoms other than H, and steeply beyond the densest, which a small cell can make too sharp for a large ligand. Any other, and NH3, is raised by the layer's spreading pressure times its van der Waals footprint, and if it's volatile by at most its binding. Any attraction in DFT's layers is left out, unless single atoms gather into islands. A gas with a calculated vapour pressure counts as volatile above 1e-4 Pa, a sharp switch that can itself start or stop the growth. Only this cycle's own layers lend their curves, so another cycle on this face may crowd the same fragment differently. A molecule that may lie on top of the layer takes almost no room, so one that evaporates slowly can pile up past a layer. A metal complex's saddle is raised as its reactants are, and any other by the mean of its two sides. There are no hydrogen bonds between unlike species, so NH3 and H2O are hindered too much. In 5678 of our rev-vdW-DF2 calculations of a fragment or a saddle in a layer of another, made after this rule was chosen, the mean rise was 0.52 eV, and 0.80 eV by this rule, whose mean error was 0.50 eV (77% of the rises' mean size). 40% of those layers were of O, CO, Cl or F, and 75% on pure metals. A full layer can jam, since a step's products need their whole size in it, which can give a false lack of growth. Growth can be very sensitive to those sizes: making one residue 7% smaller cut one cycle's a hundredfold, and giving fragments that differ only in H their own sizes, in place of one, moved some onsets by over 200 K, in several functionals alike. The model also assumes that H crowds only H, that bare metal atoms crowd only each other, that a co-reactant's own O, N, halogen, Si, B, Al or Zn species crowd only each other (but for O beside a halide or oxide precursor), and that all the rest crowd each other. In DFT's layers those groups do crowd each other. The assumption stands in for a real layer's defects and for reactions on top of it, so the groups' amounts can add up to more than a real face holds. One further run has a single group. Where a layer was calculated in two cells, and its lone fragment binds more strongly in the wider one than in the narrower, that gain counts as part of the crowding here, also for the fragments that take its curve, and so isn't in the printed steps."}, "checks_against_measurements": ["This model missed our pass mark against published processes (70% of each outcome right, and temperatures within 50 K, better than guessing their median and 75% in order). So did an earlier version, whose cases guided its changes. It ran at its own doses, on flat faces, and is fitted to no case, but wasn't built blind to any. Growth counted, self-limited or not, at any temperature that the paper tried, unless one foreign solid stayed favoured. The figures are rev-vdW-DF2's. Its new cases are too few for a pass. Of 6 processes that grew the metal, it grew it in 3, but all of those are just old cases with one more dose. In 6 that grew an oxide or a nitride, it grew no metal, but nothing else either. For 7 precursors, its temperatures of decomposition were a mean 219 K from the published ones (42% of the absolute temperature; +162 K with its sign), or 120 K (23%; +40 K) if their carbon can become graphite, against 85 K for guessing their median. Many of the published ones are only upper bounds, and one is disputed. On the old cases, which are no test of the changes, it grew the metal in 19 of the 24 that did (RPBE in 4, and rev-vdW-DF2 in 2 if every adsorbate crowds every other), and wrongly in 3 of the 11 that didn't. It was off by 78 K (16%; +58 K) in 18 lowest reported temperatures of growth, against 47 K for guessing, and by 267 K (50%; +255 K) in 8 of decomposition, or 126 K (24%; +37 K) with graphite, against 86 K. Temperatures outside 50 to 650 °C count as those ends, and without graphite 9 of the 15 precursors didn't decompose below 650 °C. Most of the processes that grew the metal burn the ligands of Ru, Rh or Ir, and none confirms the model's growth from a chloride, or of a silicide or an aluminide.", "Against the tabulated enthalpies of 26 whole reactions of 12 precursors (halides, carbonyls and RuO₄), for each molecule of precursor, the mean absolute error was 1.57 eV (47% of the mean size) in rev-vdW-DF2, 1.59 (47%) in r²SCAN+rVV10, 1.94 (57%) in optB88-vdW and 1.76 (52%) in RPBE. Every one was too far uphill in every method, so the methods' spread doesn't show this error. VASP repeated three of them in all but RPBE, and was a further 0.05 to 0.36 eV uphill (2% to 13% of the error). In rev-vdW-DF2, 93 differences between them of over 0.3 eV (5.1 on average) were 15% off, and 95% had the right sign. So rev-vdW-DF2 missed our pass mark (0.5 eV and 15%). For 3 that burn two precursors' ligands, the mean absolute error was 5.53 eV (8.9% of the mean size) in rev-vdW-DF2, 4.46 (7.1%) in r²SCAN+rVV10, 5.67 (9.1%) in optB88-vdW and 4.88 (7.8%) in RPBE. So rev-vdW-DF2 missed our pass mark (the same).", "Against 15 barriers of small molecules on Ru, Rh, Ir and NiAl, derived from measurements (three are those of functionals that match molecular beams, one of them RPBE), the mean absolute error was 0.41 eV (46% of the mean size) in rev-vdW-DF2, 0.50 (55%) in r²SCAN+rVV10, 0.35 (39%) in optB88-vdW and 0.16 (18%) in RPBE. On average rev-vdW-DF2 put the 7 from the gas 0.56 eV (77%) too low, the 5 splittings on the surface 0.29 eV (31%) too low and the 3 recombinations 0.28 eV (22%) too high. In rev-vdW-DF2, 29 differences between them of over 0.2 eV (0.87 on average) were 58% off, and 86% had the right sign. So rev-vdW-DF2 missed our pass mark (0.2 eV and 25%, with differences under 50% off and 85% right in sign). RPBE met it. Trends between faces are barely tested. No measured case had a halogen, a precursor or a large ligand, or was on Mo or a silicide.", "Against 9 binding energies of H, O and small molecules on Ru, Rh and Ir, derived from measurements, the mean absolute error was 0.33 eV (29% of the mean size) in rev-vdW-DF2, 0.49 (43%) in r²SCAN+rVV10, 0.33 (29%) in optB88-vdW and 0.29 (25%) in RPBE. In rev-vdW-DF2, all of them were too strong. RPBE's error is mostly that of NH₃ and two alkanes, which it binds too weakly or not at all. In rev-vdW-DF2, 7 differences between them of over 0.2 eV (0.61 on average) were 25% off, and 100% had the right sign. So rev-vdW-DF2 missed our pass mark (0.2 eV and 25%, with differences under 50% off and 85% right in sign). Trends between faces are barely tested. No measured case had a halogen, a precursor or a large ligand, or was on Mo or a compound."], "this_network": {"fragments": 96, "steps": {"with a saddle": 159, "with no saddle on their lowest proposed path": 2, "with an estimated top": 3, "left out for want of a value": 1}, "layers": 11, "left_out": ["CH3CH* + O* → CH3C* + OH*"]}, "how_steps_are_given": "Each functional's list is the reaction energy and the barrier (electronic, in eV), and log10 of the rate constant per second at 200, 300 and 400 °C. All are for the bare face, and count from reactants that lie apart, so crowding changes them. A rate is the constant times each reactant's coverage, and a landing's is for one site at its dose's pressure. The bonds and the prefactor are rev-vdW-DF2's, and the prefactor goes with the electronic barrier at 300 °C. The lists of fastest steps rank only scissions, chosen transfers and desorption, and not additions or most other reverse steps, which may be faster.", "cycle": {"simulation": "rev-vdW-DF2's at 375 °C", "outcome": "growth; the deposit rises steeply with a longer dose of Ir(EtCp)(CO)2, to several layers", "its last cycle's balance for each Ir atom, to two figures, without traces but with side reactions, which an endless supply of gas can make huge": "Ir(EtCp)(CO)2(g) + 260000 O3(g) → Ir(s) + 0.87 cyclo[C(CHCH3)CHCHCHCH](g) + 1.3 CO2(g) + 1.8 CO(g) + 0.75 H2(g) + 380000 O2(g) + 0.34 H2O(g)", "route": "One closed route along that cycle's net flows, for one unit of Ir. Others run beside it, so its net reaction needn't be the balance. On balance this route takes up no O3.", "net": {"reaction": "Ir(EtCp)(CO)2(g) → Ir(s) + cyclo[C(CHCH3)CHCHCHCH](g) + 2 CO(g) + 1/2 H2(g)", "electronic energy, and free energy at 200, 300 and 400 °C with each gas at 1 bar, in eV": {"rev-vdW-DF2": [2.37, 0.34, -0.03, -0.39], "r²SCAN+rVV10": [2.62, 0.59, 0.22, -0.14], "optB88-vdW": [2.28, 0.25, -0.11, -0.48], "RPBE": [2.29, 0.26, -0.11, -0.47]}, "agreement": "The functionals disagree on the sign at 300 °C, where they differ by up to 0.33 eV, or 281% of its mean size.", "by_other_methods": {"about": "Enthalpy at 298 K, partly from measurement. The gases and the solid's free atoms are in each method, in Gaussians, with rev-vdW-DF2's vibrations. The atoms condense by their elements' measured enthalpies of sublimation (CRC Handbook, 2000), and a compound forms from its elements in rev-vdW-DF2. It has no spin–orbit coupling, whose lowering of a heavy atom would put deposition further downhill. No rate or simulation uses it. Against the tabulated enthalpies of 12 reductions of gaseous halides and oxides by H₂, the mean absolute error was 0.46 eV (20% of the mean size) in ωB97M-V, 0.55 (23%) in ωB97M(2) and 0.35 (15%) in CCSD(T). So ωB97M-V missed our pass mark (0.5 eV and 15%). On the 26 reactions by which the slabs' methods were checked, the mean absolute error was 0.72 eV (21% of the mean size) in ωB97M-V, 0.85 (25%) in ωB97M(2) and 0.32 (9.4%) in CCSD(T). On the 3 that burn ligands, the mean absolute error was 1.68 eV (2.7% of the mean size) in ωB97M-V, 1.68 (2.7%) in ωB97M(2) and 0.32 (2.1%) in CCSD(T) (on the 1 that gave a value). No scored case had Rh or Ir.", "enthalpy_at_25_°C_eV": {"CCSD(T)": 2.09, "ωB97M-V": 1.91, "ωB97M(2)": 2.76}}}, "doses": [{"dose": "Ir(EtCp)(CO)2", "sum": "Ir(EtCp)(CO)2(g) → Ir(s) + cyclo[C(CHCH3)CHCHCHCH](g) + 2 CO(g) + 1/2 H2(g)", "steps": [{"step": "Ir(EtCp)(CO)2(g) → Ir(EtCp)(CO)2*", "rev-vdW-DF2": [-3.63, 0.0, 3.6, 3.6, 3.6], "r²SCAN+rVV10": [-4.21, 0.0, 3.6, 3.6, 3.6], "optB88-vdW": [-3.58, 0.0, 3.6, 3.6, 3.6], "RPBE": [-1.08, 0.0, 3.6, 3.6, 3.6]}, {"step": "Ir(EtCp)(CO)2* → Ir(EtCp)(CO)* + CO*", "rev-vdW-DF2": [-0.57, 0.19, 10.5, 10.9, 11.3], "r²SCAN+rVV10": [-0.64, 0.17, 10.7, 11.2, 11.4], "optB88-vdW": [-0.61, 0.15, 11.0, 11.3, 11.6], "RPBE": [-1.18, 0.0, 13.0, 13.1, 13.1], "bonds_at_the_saddle": "Ir–C 2.38 Å", "log10_prefactor": 12.6}, {"step": "Ir(EtCp)(CO)* → Ir(EtCp)* + CO*", "rev-vdW-DF2": [-0.27, 0.07, 12.0, 12.1, 12.2], "r²SCAN+rVV10": [-0.31, 0.04, 12.3, 12.3, 12.4], "optB88-vdW": [-0.29, 0.05, 12.1, 12.2, 12.3], "RPBE": [-0.48, 0.05, 12.2, 12.3, 12.3], "bonds_at_the_saddle": "Ir–C 2.48 Å", "log10_prefactor": 12.7}, {"step": "Ir(EtCp)* → Ir(cyclo[C(CHCH3)CHCHCHCH])* + H*", "rev-vdW-DF2": [0.16, 0.78, 5.8, 7.0, 7.9], "r²SCAN+rVV10": [0.04, 0.83, 5.3, 6.6, 7.5], "optB88-vdW": [0.23, 0.81, 5.5, 6.8, 7.7], "RPBE": [0.61, 0.95, 4.0, 5.5, 6.6], "bonds_at_the_saddle": "C–H 1.87 Å", "log10_prefactor": 13.9}, {"step": "Ir(cyclo[C(CHCH3)CHCHCHCH])* → Ir* + cyclo[C(CHCH3)CHCHCHCH]*", "rev-vdW-DF2": [-0.03, 0.7, 2.7, 4.2], "r²SCAN+rVV10": [-0.05, 1.29, -0.6, 1.7, 3.3], "optB88-vdW": [0.04, 0.7, 2.7, 4.2], "RPBE": [0.49, 1.71, -5.0, -2.0, 0.2], "bonds_at_the_saddle": "Ir–C 2.68 Å", "log10_prefactor": 13.0}, {"step": "cyclo[C(CHCH3)CHCHCHCH]* → cyclo[C(CHCH3)CHCHCHCH](g)", "rev-vdW-DF2": [3.68, 3.68, -19.0, -12.3, -7.5], "r²SCAN+rVV10": [4.26, 4.26, -25.1, -17.3, -11.8], "optB88-vdW": [3.48, 3.48, -16.8, -10.5, -6.0], "RPBE": [1.67, 1.67, 2.4, 5.4, 7.5], "log10_prefactor": 20.1}, {"step": "CO* → CO(g)", "times": "2", "rev-vdW-DF2": [2.18, 2.18, -6.5, -2.7, 0.0], "r²SCAN+rVV10": [2.43, 2.43, -9.2, -4.8, -1.8], "optB88-vdW": [2.13, 2.13, -6.0, -2.3, 0.4], "RPBE": [1.8, 1.8, -2.5, 0.7, 2.9], "log10_prefactor": 16.5}, {"step": "2 H* → H2*", "times": "1/2", "rev-vdW-DF2": [0.96, 1.01, 4.0, 6.0, 7.3], "r²SCAN+rVV10": [1.18, 1.19, 2.2, 4.4, 6.0], "optB88-vdW": [0.88, 0.95, 4.7, 6.5, 7.8], "RPBE": [0.77, 0.93, 4.9, 6.7, 7.9], "bonds_at_the_saddle": "H–H 0.76 Å", "log10_prefactor": 14.9}, {"step": "H2* → H2(g)", "times": "1/2", "rev-vdW-DF2": [0.05, 0.05, 11.1, 11.0, 11.0], "r²SCAN+rVV10": [0.06, 0.06, 11.0, 10.9, 10.9], "optB88-vdW": [0.06, 0.06, 11.0, 10.9, 10.9], "RPBE": [-0.02, 0.0, 11.8, 11.6, 11.5], "log10_prefactor": 11.4}, {"step": "Ir* → Ir(s)", "reaction_energy_eV": {"rev-vdW-DF2": -1.83, "r²SCAN+rVV10": -1.93, "optB88-vdW": -1.73, "RPBE": -1.72}}]}]}, "competing_reactions": {"fastest_steps_of_each_reactant_and_ligand": {"Ir(EtCp)(CO)2*": [{"step": "Ir(EtCp)(CO)2* → Ir(EtCp)(CO)* + CO*", "values": "as above"}, {"step": "Ir(EtCp)(CO)2* → Ir(CO)2* + (EtCp)*", "rev-vdW-DF2": [-0.22, 0.39, 9.1, 9.9, 10.4], "r²SCAN+rVV10": [-0.24, 0.41, 9.0, 9.7, 10.2], "optB88-vdW": [-0.21, 0.43, 8.7, 9.5, 10.0], "RPBE": [-0.48, 0.29, 10.2, 10.7, 11.1], "bonds_at_the_saddle": "Ir–C 2.39 Å", "log10_prefactor": 13.3}, {"step": "Ir(EtCp)(CO)2* → Ir(cyclo[C(CHCH3)CHCHCHCH])(CO)2* + H*", "rev-vdW-DF2": [-0.65, 0.57, 8.7, 9.5, 10.0], "r²SCAN+rVV10": [-0.85, 0.61, 8.2, 9.1, 9.7], "optB88-vdW": [-0.53, 0.59, 8.5, 9.3, 9.9], "RPBE": [-0.44, 0.62, 8.2, 9.0, 9.7], "bonds_at_the_saddle": "C–H 1.59 Å", "log10_prefactor": 14.5}, {"step": "Ir(EtCp)(CO)2* → Ir(EtCp)(CO)2(g)", "rev-vdW-DF2": [3.63, 3.63, -19.4, -12.6, -7.9], "r²SCAN+rVV10": [4.21, 4.21, -25.5, -17.7, -12.2], "optB88-vdW": [3.58, 3.58, -18.7, -12.1, -7.4], "RPBE": [1.08, 1.08, 7.8, 9.8, 11.2], "log10_prefactor": 19.4}], "O3*": [{"step": "O3* → O2* + O*", "note": "Its lowest proposed path had no saddle. Any further barrier is the height of a pose on that path over the lowest one.", "rev-vdW-DF2": [-2.21, 0.0, 12.6, 12.5, 12.5], "r²SCAN+rVV10": [-2.34, 0.0, 12.9, 12.9, 12.8], "optB88-vdW": [-2.23, 0.0, 12.8, 12.8, 12.7], "RPBE": [-2.12, 0.04, 12.0, 12.1, 12.1], "log10_prefactor": 12.5}, {"step": "O3* → O3(g)", "rev-vdW-DF2": [2.67, 2.67, -11.4, -6.6, -3.2], "r²SCAN+rVV10": [3.07, 3.07, -15.6, -10.0, -6.2], "optB88-vdW": [2.73, 2.73, -12.0, -7.1, -3.6], "RPBE": [1.75, 1.75, -1.5, 1.6, 3.7], "log10_prefactor": 16.9}], "(EtCp)*": [{"step": "(EtCp)* → cyclo[C(CHCH3)CHCHCHCH]* + H*", "rev-vdW-DF2": [-0.56, 0.42, 9.7, 10.3, 10.8], "r²SCAN+rVV10": [-0.69, 0.35, 10.5, 10.9, 11.3], "optB88-vdW": [-0.5, 0.51, 8.7, 9.5, 10.0], "RPBE": [-0.36, 0.56, 8.2, 9.0, 9.7], "bonds_at_the_saddle": "C–H 1.39 Å", "log10_prefactor": 14.0}, {"step": "(EtCp)* + O* → cyclo[C(CHCH3)CHCHCHCH]* + OH*", "rev-vdW-DF2": [-0.3, 1.06, 3.0, 4.8, 6.0], "r²SCAN+rVV10": [-0.4, 1.13, 2.3, 4.2, 5.5], "optB88-vdW": [-0.25, 1.07, 3.0, 4.7, 6.0], "RPBE": [-0.16, 1.02, 3.4, 5.1, 6.3], "bonds_at_the_saddle": "C–H 1.43 Å, H–O 1.15 Å", "log10_prefactor": 14.1}], "CO*": [{"step": "CO* → CO(g)", "values": "as above"}, {"step": "CO* → C* + O*", "rev-vdW-DF2": [1.25, 3.12, -20.5, -14.8, -10.8], "r²SCAN+rVV10": [1.18, 3.24, -21.8, -15.9, -11.8], "optB88-vdW": [1.36, 3.23, -21.7, -15.8, -11.7], "RPBE": [1.66, 3.49, -24.5, -18.1, -13.6], "bonds_at_the_saddle": "C–O 1.82 Å", "log10_prefactor": 12.6}]}, "the_precursor_alone": {"about": "One dose and purge of the precursor on the clean face at 400 °C, in rev-vdW-DF2's simulation.", "gases_given_off_less_taken_up_per_nm2": {"CO(g)": 47, "Ir(EtCp)(CO)2(g)": -23, "cyclo[C(CHCH3)CHCHCHCH](g)": 20, "H2(g)": 19, "C2H2(g)": 0.14}, "left_on_each_nm2": {"CCHCHCCHC*": 2.3, "CCHCHC(C)CHC*": 1.0}, "one_of_its_routes": "Ir(EtCp)(CO)2(g) → Ir(s) + cyclo[C(CHCH3)CHCHCHCH](g) + 2 CO(g) + 1/2 H2(g)", "steps": [{"step": "Ir(EtCp)(CO)2(g) → Ir(EtCp)(CO)2*", "values": "as above"}, {"step": "Ir(EtCp)(CO)2* → Ir(EtCp)(CO)* + CO*", "values": "as above"}, {"step": "Ir(EtCp)(CO)* → Ir(EtCp)* + CO*", "values": "as above"}, {"step": "Ir(EtCp)* → Ir(cyclo[C(CHCH3)CHCHCHCH])* + H*", "values": "as above"}, {"step": "Ir(cyclo[C(CHCH3)CHCHCHCH])* → Ir* + cyclo[C(CHCH3)CHCHCHCH]*", "values": "as above"}, {"step": "cyclo[C(CHCH3)CHCHCHCH]* → cyclo[C(CHCH3)CHCHCHCH](g)", "values": "as above"}, {"step": "CO* → CO(g)", "times": "2", "values": "as above"}, {"step": "2 H* → H2*", "times": "1/2", "values": "as above"}, {"step": "H2* → H2(g)", "times": "1/2", "values": "as above"}, {"step": "Ir* → Ir(s)", "values": "as above"}]}, "by_thermodynamics": {"about": "Each reactant's most favourable overall reaction by itself or with the film, whatever its rate, among the calculated solids and this network's gases, by rev-vdW-DF2's free energy at 300 °C.", "Ir(EtCp)(CO)2": {"reaction": "Ir(EtCp)(CO)2(g) → Ir(s) + 23/4 C(s) + CO2(g) + 9/4 CH4(g)", "electronic energy, and free energy at 200, 300 and 400 °C with each gas at 1 bar, in eV": {"rev-vdW-DF2": [-3.76, -4.97, -5.19, -5.4], "r²SCAN+rVV10": [-3.87, -5.07, -5.3, -5.51], "optB88-vdW": [-3.78, -4.99, -5.21, -5.42], "RPBE": [-2.79, -4.0, -4.22, -4.43]}, "agreement": "The functionals agree on the sign at 300 °C, where they differ by up to 1.08 eV, or 22% of its mean size."}, "O3": {"reaction": "3/2 Ir(s) + O3(g) → 3/2 IrO2(s)", "electronic energy, and free energy at 200, 300 and 400 °C with each gas at 1 bar, in eV": {"rev-vdW-DF2": [-5.52, -4.38, -4.16, -3.93], "r²SCAN+rVV10": [-6.27, -5.12, -4.9, -4.68], "optB88-vdW": [-5.96, -4.81, -4.59, -4.37], "RPBE": [-4.19, -3.04, -2.82, -2.6]}, "agreement": "The functionals agree on the sign at 300 °C, where they differ by up to 2.08 eV, or 51% of its mean size."}}, "decomposition_in_the_gas": {"method": "Single points in Gaussian bases in our DFT code, on PBE0-D3(BJ) structures, for the single steps that a search with the learned potential OrbMol-v2 found likeliest. Saddles have transition-state theory's rates, and bonds that break without one a ceiling, from rejoining at every collision. The rates are for 10 Pa of the vapour in 100 Pa of N2, and are forward ones alone, so less is lost where the products rejoin. Surfaces, chains and routes of several steps aren't counted, and can be far faster. Against 5 measured rates of silanes' and aluminium alkyls' eliminations at high pressure, the rates were off by a mean factor of 18.1 in ωB97M-V, 19.8 in PBE0-D3(BJ) and 86.0 in r²SCAN-D4. As free-energy barriers, in ωB97M-V, 8 differences between them of over 0.2 eV (0.68 on average) were 29% off, and 100% had the right sign. So ωB97M-V missed our pass mark (tenfold, with differences under 50% off and 85% right in sign). No transition metal's rate was checked, nor the slowing at low pressure. These rates aren't in the simulation.", "Ir(EtCp)(CO)2": {"fastest_at_400_°C": "Ir(EtCp)(CO)2 → Ir(EtCp)(CO) + CO", "doubts": ["Some of these results are doubtful; see the notes after them."], "log10 of a ceiling on the calculated channels' forward rate per second at 200, 300 and 400 °C": {"ωB97M-V": [-11.0, -5.8, -2.2], "PBE0-D3(BJ)": [-13.9, -8.2, -4.2], "r²SCAN-D4": [-14.0, -8.2, -4.2], "ωB97M(2)": [-13.7, -8.0, -4.0], "CCSD(T)": [-12.3, -6.9, -3.1]}, "notes_on_the_results": {"doubts": ["The fastest channel, Ir(EtCp)(CO)2 → Ir(EtCp)(CO) + CO, needs a change of spin, so its real rate may be lower by many powers of ten."]}}, "O3": {"fastest_at_400_°C": "O3 → O2 + O", "log10 of a ceiling on the calculated channels' forward rate per second at 200, 300 and 400 °C": {"ωB97M-V": [0.5, 1.8, 2.7], "PBE0-D3(BJ)": [0.5, 1.8, 2.7], "r²SCAN-D4": [-1.4, 0.2, 1.4], "ωB97M(2)": [0.3, 1.6, 2.5], "CCSD(T)": [-1.6, 0.1, 1.3]}}}}, "simulated_growth": {"about": "Simulated every 25 °C. Growth is the metal's atoms a nm² in the last cycle, and counts from 0.15. It's unlimited, as in chemical vapour deposition, if it's over 30 or if a dose of the precursor by itself still deposits over a quarter as much after 200 to 1,900 s of it, on the shared steps, which lack any traps or routes that this cycle's add. That deposit may then still be changing, by tenfold or more. What one reactant deposits otherwise is named at about that share, and etching is a net loss of the metal. Such rates assume an endless supply of gas. Self-limited growth needn't be saturated, since the cycle may clear the residues that stop a reactant by itself. A window is where growth is self-limited, the metal's share of the deposit is within 9 at.% of the film's, the precursor doesn't go on depositing with its residues, and no foreign solid is named. One is named only if it's favoured at the end of every dose (in unlimited growth, of the precursor's), among the elements and the incomplete set of compounds, nearly all binary, that were calculated. The face also has to hold over one atom a nm² of each of its foreign elements, even if only in whole ligands, so a solid may be favoured within a window too. Of several, the one that gains most for each of its atoms is named, though another may be more stable. Wherever growth passed those tests as self-limited, up to five cycles were also run with the precursor's dose 100 times as long, and likewise with that of any co-reactant with Al or Zn. The precursor's part of a deposit is its metal, and that co-reactant's is all the rest. Unless that part was then under 4.5 atoms a nm², or under 7.5 times the usual growth, whole runs followed with the dose 10 and 100 times as long, and one that swings gives its mean. A rise from one length to the next is steep if each usual dose's length adds over 0.15 atoms a nm², and over a quarter of the usual growth. Growth doesn't count as self-limited where that part passes 45 atoms a nm² (80 for the precursor on a metal, with a co-reactant of Si or B, or with one of Al or Zn where the precursor alone deposits under 0.15) with or after a steep rise, even if it then levels off. Where the hundredfold dose gave under 45, but over 13.5 and over 22.5 times the usual growth, a dose 1,000 times as long was run too, which counts only if its own rise is steep. All those runs start from the clean face, which a longer dose can poison sooner, so a rise can be missed. The amounts are given up to 400 °C, and not for the further runs. All four functionals put every checked deposition from a halide, a carbonyl or RuO4 too far uphill, by about half of its enthalpy's mean size, so a lack of growth, or etching, may be false even where they agree.", "doubt": "At 600 °C in r²SCAN+rVV10 the deposit rises in step with the precursor's dose, though the precursor alone deposits almost nothing. That run has only the shared steps, and may crowd the precursor's own O, N or Si differently, so either result may be false. As the precursor lands, a ligand already lets go of much of its hold on the metal, so its binding includes that, and its first barriers aren't those of the whole molecule. Whether a search finds such a form is partly chance, and can make similar precursors' binding differ by over 2 eV. The precursor's carbon has no sink in the model's main runs, so any that stays shuts the face, and limits the growth by assumption. A lack of deposition by the precursor alone, or a window's upper end, is therefore no sign that it's stable. In the other limit, if its carbon can also become graphite with no barrier, which may be too easy, the precursor alone first goes on depositing at 225 °C in rev-vdW-DF2. Only bare C atoms and chains become graphite, so any other fragments can jam the face, and delay that by over 100 K. IrO2 or IrO3 leaves as fast as its vapour pressure in the model allows at 325 to 350 and 425 to 650 °C in rev-vdW-DF2; 500 to 650 °C in r²SCAN+rVV10; 350 to 650 °C in optB88-vdW. That rate is an upper bound, and the pressure can be several powers of ten off, so any etching, onset or end of growth there is unsure. Growth counts as self-limited at 400 °C in rev-vdW-DF2, but may not be saturated, since at up to 100 K less the deposit rises steeply with a longer dose. Up to 400 °C the film is etched as IrO3 in only some functionals (50 to 400 °C in RPBE), so that may be their error. At 50 °C that gas's vapour pressure is about 1e-21 Pa in rev-vdW-DF2, 1e-30 Pa in r²SCAN+rVV10, 1e-22 Pa in optB88-vdW and 1e2 Pa in RPBE. Near or below the simulated amounts of O*, DFT's layers rebuild the face or react, so their saturation is unsure, and a real face may go on reacting. Whether rev-vdW-DF2 has a window rests on which adsorbates are assumed to crowd each other.", "rev-vdW-DF2": {"outcomes": {"50 to 200 °C": "no growth of Ir, with solid IrO2 favoured", "225 to 300 °C": "self-limited growth, with solid C favoured", "325 to 375 °C": "growth; the deposit rises steeply with a longer dose of Ir(EtCp)(CO)2, to several layers", "400 °C": "self-limited growth", "425 °C": "growth; the deposit rises steeply with a longer dose of Ir(EtCp)(CO)2, to several layers", "450 to 650 °C": "etching"}, "°C": [100, 150, 200, 250, 300, 350, 400], "Ir in a cycle": [0, 0, 0.059, 1.7, 1.3, 16, 22], "Ir from the precursor alone, with no sink for its carbon": [0, 0.0062, 0.027, 0.28, 0.052, 0, 0], "Ir from the precursor alone, if its residues can form solids, and its carbon graphite, with no barrier": [0, 0.0062, 0.029, 0.74, 1.4, 2.1, 43], "atoms a nm² in a cycle with longer doses of Ir(EtCp)(CO)2": {"225 °C, where a longer dose's amounts are still changing": {"times as long": [1, 10, 100], "Ir": [1.2, 3.1, 6.0]}, "250 °C, where a longer dose's amounts are still changing": {"times as long": [1, 10, 100], "Ir": [1.7, 3.8, 7.9]}, "275 °C, where a longer dose's amounts are still changing": {"times as long": [1, 10, 100], "Ir": [3.8, 8.9, 18]}, "300 °C, where a longer dose's amounts are still changing": {"times as long": [1, 10, 100], "Ir": [1.3, 4.0, 11]}, "325 °C": {"times as long": [1, 10, 100], "Ir": [15, 58, 300]}, "350 °C": {"times as long": [1, 10, 100], "Ir": [16, 77, 250]}, "375 °C": {"times as long": [1, 10, 100], "Ir": [20, 76, 210]}, "400 °C": {"times as long": [1, 10, 100], "Ir": [22, 66, 190]}}, "still_changing_in_the_last_cycle": "225 to 300 °C", "earlier_cycles_that_did_grow_where_the_last_doesn't,_if_ten_or_more": {"200 °C": 14}, "C left in broken ligands by its first dose": [13, 20, 20, 20, 20, 20, 21], "at_200_°C_where_the_cycles_give_no_growth": {"left_on_each_nm2": {"O*": 12, "CCHCHC(C)CHC*": 2.4, "CCHCHCHCCHC*": 0.42, "IrO3*": 0.15}, "most_limiting_step": "2 O* → O2*, in the dose and purge of O3. Its barrier on the bare face is 2.50 eV. Made ten times faster both ways, it raises the growth a few cycles later from 0.059 to 0.29, the most of 21 tried that pile up no residue. Over the last 20 of 200 more cycles the mean growth is 0.24 with that haste, and 0.052 without."}}, "r²SCAN+rVV10": {"outcomes": {"50 to 225 °C": "no growth of Ir, with solid IrO2 favoured", "250 to 300 °C": "self-limited growth, with solid IrO2 favoured", "325 to 525 °C": "self-limited growth", "550 to 600 °C": "growth; the deposit rises steeply with a longer dose of Ir(EtCp)(CO)2, to several layers", "625 to 650 °C": "etching"}, "°C": [100, 150, 200, 250, 300, 350, 400], "Ir in a cycle": [0, 0, 0, 0.17, 0.25, 8.4, 14], "Ir from the precursor alone, with no sink for its carbon": [0.0088, 0, 0, 0.018, 0.029, 0.014, 0], "Ir from the precursor alone, if its residues can form solids, and its carbon graphite, with no barrier": [0.0088, 0, 0, 0.03, 0.16, 8.4, 0.91], "atoms a nm² in a cycle with longer doses of Ir(EtCp)(CO)2": {"275 °C, where a longer dose's amounts are still changing": {"times as long": [1, 10, 100], "Ir": [0.31, 0.7, 1.3]}, "300 °C, where a longer dose's amounts are still changing": {"times as long": [1, 10, 100], "Ir": [0.25, 0.67, 1.4]}, "325 °C": {"times as long": [1, 10, 100], "Ir": [5.0, 14, 44]}}, "still_changing_in_the_last_cycle": "275 to 300 °C", "C left in broken ligands by its first dose": [13, 15, 20, 20, 20, 20, 21], "at_225_°C_where_the_cycles_give_no_growth": {"left_on_each_nm2": {"O*": 14, "CCHCHC(C)CHC*": 2.1, "CCHCHCHCCHC*": 0.75}, "most_limiting_step": "2 O* → O2*, in the dose and purge of O3. Its barrier on the bare face is 2.80 eV. Made ten times faster both ways, it raises the growth a few cycles later from 5.4e-05 to 0.037, the most of 1 tried that pile up no residue. Over the last 20 of 200 more cycles the mean growth is 0.035 with that haste, and 0.00011 without."}}, "optB88-vdW": {"outcomes": {"50 to 200 °C": "no growth of Ir, with solid IrO2 favoured", "225 to 475 °C": "unlimited growth, with solid C favoured", "500 to 650 °C": "etching"}, "°C": [100, 150, 200, 250, 300, 350, 400], "Ir in a cycle": [0, 0, 0.011, 7.0, 180, 220, 250], "Ir from the precursor alone, with no sink for its carbon": [0.026, 0.037, 0.37, 3.9, 9.9, 0, 0], "Ir from the precursor alone, if its residues can form solids, and its carbon graphite, with no barrier": [0.026, 0.037, 0.37, 4.9, 18, 210, 350], "still_changing_in_the_last_cycle": "200 to 275 °C", "earlier_cycles_that_did_grow_where_the_last_doesn't,_if_ten_or_more": {"200 °C": 87}, "C left in broken ligands by its first dose": [11, 17, 19, 19, 19, 20, 21], "at_200_°C_where_the_cycles_give_no_growth": {"left_on_each_nm2": {"O*": 6.8, "CCHCHC(C)CHC*": 2.6, "IrO3*": 1.9, "CCHCHC*": 0.2}, "most_limiting_step": "2 O* → O2*, in the dose and purge of O3. Its barrier on the bare face is 2.47 eV. Made ten times faster both ways, it raises the growth a few cycles later from 0.014 to 0.22, the most of 32 tried that pile up no residue. Over the last 20 of 200 more cycles the mean growth is 0.069 with that haste, and 0.007 without."}}, "RPBE": {"outcomes": {"50 °C": "etching, with solid IrO2 favoured", "75 to 125 °C": "etching", "150 to 350 °C": "etching, with solid C favoured", "375 to 650 °C": "etching"}, "°C": [100, 150, 200, 250, 300, 350, 400], "Ir in a cycle": [-1.7, -6200000, -5800000, -5500000, -5300000, -5100000, -4900000], "Ir from the precursor alone, with no sink for its carbon": [0, 0, 0, 0, 0.078, 1.1, 4.4], "Ir from the precursor alone, if its residues can form solids, and its carbon graphite, with no barrier": [0, 0, 0, 0, 0.078, 1.1, 6.2], "C left in broken ligands by its first dose": [0, 0.056, 0.37, 1.6, 5.1, 6.5, 1.2]}, "rev-vdW-DF2, if every adsorbate crowds every other": {"50 to 275 °C": "no growth of Ir, with solid IrO2 favoured", "300 to 325 °C": "no growth of Ir, with solid C favoured", "350 to 450 °C": "growth, with solid C favoured; the deposit rises steeply with a longer dose of Ir(EtCp)(CO)2, to several layers", "475 to 525 °C": "unlimited growth, with solid C favoured", "550 to 625 °C": "etching, with solid C favoured", "650 °C": "etching"}}, "one_simulated_cycle": {"about": "Cycle 3 of rev-vdW-DF2's simulation at 375 °C, on each nm². Only the largest amounts are given.", "doses": [{"dose": "Ir(EtCp)(CO)2", "gases_given_off_less_taken_up": {"CO(g)": 36, "Ir(EtCp)(CO)2(g)": -20, "cyclo[C(CHCH3)CHCHCHCH](g)": 18, "H2(g)": 15, "CO2(g)": 5.1, "H2O(g)": 2.1, "C2H2(g)": 0.079}, "left_after_its_purge": {"CCHCHC(C)CHC*": 1.6, "CCHCHCCHC*": 1.4, "O*": 0.55, "CCHCHCHC*": 0.22}}, {"dose": "O3", "gases_given_off_less_taken_up": {"O2(g)": 7700000, "O3(g)": -5100000, "CO2(g)": 21, "H2O(g)": 4.8, "IrO3(g)": 0.36}, "left_after_its_purge": {"O*": 7.8}}]}, "simulated_window_up_to_400_°C": {"rev-vdW-DF2": "400 °C", "r²SCAN+rVV10": "325 to 400 °C", "optB88-vdW": "none", "RPBE": "none", "agreement": "The functionals disagree on whether there is one.", "rev-vdW-DF2, if every adsorbate crowds every other": "none", "rev-vdW-DF2, if the steps whose tops weren't found have no barrier": "400 °C", "what the precursor's own deposition leaves of each window if its carbon can also become graphite with no barrier": {"rev-vdW-DF2": "none", "r²SCAN+rVV10": "325 and 400 °C"}, "caveat": "Within rev-vdW-DF2's window, a long dose of the precursor by itself favours solid C. It might go on decomposing on that solid, which the model can't show, so a real window may end far lower.", "solids_within_a_cycle": "At 375 °C rev-vdW-DF2 favours solid C after Ir(EtCp)(CO)2, by 1.01 eV an atom; and IrO2 after O3, by 0.92 eV an atom. The model keeps such atoms on top, for another dose to remove, so a real film may be less pure, or that solid.", "self-limited growth, without the window's other conditions": {"rev-vdW-DF2": "225 to 300 and 400 °C", "r²SCAN+rVV10": "250 to 400 °C", "optB88-vdW": "none", "RPBE": "none"}}}